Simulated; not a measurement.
{"formula": "Ba3B2N4", "space_group": "P2_12_12_1", "property": "orbital make-up of the electronic states", "method": {"name": "r²SCAN, with Löwdin's projections of the states", "program": "our DFT code", "known_error": "In our tests on 61 crystals, our DFT code and VASP agreed within 0.05 eV on a centre and 1 point on a share nine times in ten, but another choice of orbitals often changes a share by 10 to 60% of itself, and typically moves a centre by 0.1 eV, or by 0.3 for an early metal's d and 0.7 for a metal's p."}, "notes": ["Our DFT code projects the states on free atoms' orbitals, made orthogonal by Löwdin's method, and our own script averages over energy, so counts and shares are approximate.", "A shell's centre is the mean energy of the middle 80% of its filled states, over all its element's atoms, and its marks are the means around their 10% and 90% points. Its count includes its share of the bonds, so a formally empty shell has one too.", "What a shell has below the lowest energy that is counted, as in the 2s bands of N, O and F, is left out, so its count can be short.", "Energies are from the valence-band top, and states are counted down to −12 eV, or −17 for Ba 5p. A shell may have gaps between its marks, so its centre is a mean and needn't be a level. Weight in a distant band can pull a mark far out, and the centre too.", "The shares of the highest filled and the lowest empty state are means over any states that are degenerate with them. Those within 0.3 eV can differ, since a flatter band nearby can outweigh that state.", "The rest of the states lies in shells that aren't named, such as most elements' outer s, or in no orbital, as between the atoms. Most metals' empty p shells aren't projected on, so their neighbours' counts and shares take in part of that weight.", "The empty d shell of Ba is projected on for the shares, and not for the counts.", "The d shell of Ba is wide enough to take in part of the neighbours' states, so its weight in the filled states can be too high.", "These states are calculated without spin–orbit coupling, which would split Ba 5p.", "The remaining notes are on the crystal's structure and ground state.", "The gap in r²SCAN is typically 20 to 30% too narrow, by our tests."], "structure": {"cell": {"a": 4.261, "b": 11.063, "c": 14.795}, "sites": [["Ba", "4a", 0.0982, 0.1878, 0.386], ["Ba", "4a", 0.1488, 0.4628, 0.8296], ["Ba", "4a", 0.2263, 0.345, 0.093], ["B", "4a", 0.0952, 0.0002, 0.0209], ["B", "4a", 0.234, 0.1421, 0.7614], ["N", "4a", 0.0678, 0.3995, 0.4954], ["N", "4a", 0.0912, 0.2466, 0.7422], ["N", "4a", 0.148, 0.9662, 0.2839], ["N", "4a", 0.2142, 0.1112, 0.0367]], "relaxed_in": "r²SCAN", "starting_structure": "a measured one from the Crystallography Open Database"}, "values": {"filled_shells": {"Ba 5p": {"electrons_per_atom": 5.9, "centre_eV": -11.63, "lower_mark_eV": -12.3, "upper_mark_eV": -10.8}, "B 2p": {"electrons_per_atom": 1.6, "centre_eV": -2.63, "lower_mark_eV": -6.0, "upper_mark_eV": -2.2}, "N 2p": {"electrons_per_atom": 4.5, "centre_eV": -1.87, "lower_mark_eV": -3.7, "upper_mark_eV": -0.2}}, "shares_within_0.3_eV_of_the_valence_band_top_percent": {"N 2p": 86, "Ba 5d": 9, "the rest": 5}, "shares_within_0.3_eV_of_the_conduction_band_bottom_percent": {"Ba 5d": 78, "N 2p": 9, "B 2p": 4, "the rest": 10}, "shares_of_the_highest_filled_state_percent": {"N 2p": 88, "Ba 5d": 6, "the rest": 5}, "shares_of_the_lowest_empty_state_percent": {"Ba 5d": 83, "N 2p": 12, "B 2p": 2, "the rest": 3}}, "ground_state": {"method": "r²SCAN", "program": "our DFT code", "energy_above_hull_meV_per_atom": 0, "magnetic_order": "none"}, "notes_on_the_results": {"notes": ["The highest energy at which Ba 5p holds most of the states is −11.09 eV, and the next band begins 7.10 eV above that."]}, "run_times": {"this_property": ["Our DFT code, r²SCAN single point with density of states, 2 runs (36 atoms, 54 k-points, 260-point k-mesh for the density of states): 2.0 to 2.8 min each on 16 vCPUs (AMD EPYC).", "Of these, the runs added for the analysis of the shells (methods run: r²SCAN) used 45 vCPU-minutes.", "Of these, the runs added for the analysis of the band edges (methods run: r²SCAN) used 33 vCPU-minutes.", "A calculation may also rest on runs that weren't added for it."]}}